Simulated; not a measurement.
{"material": "amorphous Si₀.₉La₀.₁O₁.₆₇N₀.₁₉ on GaN", "family": "amorphous insulators on GaN and silicon carbide", "design": {"channel": "GaN", "host": "Si", "guest": "La", "share": 0.1, "nitrogen": 0.1}, "what": "one cell of amorphous Si₀.₉La₀.₁O₁.₆₇N₀.₁₉", "formula": "La4N8O66Si36", "method": "Quenched from the melt with the learned potential PET-MAD, which also gave the vibrations, and relaxed with its cell in r²SCAN (our DFT code). The gap with vibrations is from one snapshot, so its difference from the gap at rest is noisy. A gap is at Γ. It passes over one filled level for every 20 anions, and up to as many empty ones that are spread over fewer than ten atoms. The optical permittivity is from r²SCAN in VASP.", "check_against_measurements": {"summary": "Barriers for holes were compared with 18 photoemission values from three groups, mostly of simple oxides on GaN. A change of insulator within one group's values was 0.63 eV off, against 1.03 eV for predicting no change, but among the metal oxides alone it was hardly better than predicting no change. Barriers for electrons failed the same check (1.6 eV off, no better than no change), and oxynitrides, the interface's own dipole and the other properties are unchecked.", "properties": {"barrier for holes": {"bar": "missed, with an error in a change of 0.63 eV, where 0.5 was allowed and predicting no change gives 1.03", "least_change_taken_as_resolved": "0.65 eV"}}, "failed": {"barrier for electrons": "an error in a change of 1.63 eV, against a bar of 0.50 and 1.60 for predicting no change"}}, "known_limit": "Against 12 measured cases on GaN and SiC, ten of this method's conduction edges were within about 0.8 eV, as often high as low. MgO's was about 3 eV too low, and that of an oxide of Al and Ti 1.5 eV too high. So a change in the barrier for electrons between insulators was no better than predicting none.", "caveats": ["By our own rule, a cell is partly crystallised if its cations' strongest Bragg peak is over half a perfect crystal's. Glassy ones have 0.15 to 0.4 of it, and some lie between.", "The hybrid's gaps of these glasses can miss those of real films by about 2 eV either way. Silica's is 9.9 eV against a measured 8.9 (Afanas'ev and Stesmans, 2000), and MgO's barriers on GaN are 2.3 eV for holes and 0.1 for electrons, against a measured 1.2 and 2.8 (Supardan and colleagues, 2019)."], "quench_ps": 13.8, "partly_crystallised": false, "density_g_cm3": 2.585, "optical_permittivity_zz": 2.337, "gap_ev": {"r2scan": 4.818, "hse06": 5.982, "dielectric_dependent_pbe0": 8.444, "dielectric_dependent_pbe0_with_vibrations": 7.977}, "cations": {"La": {"anions_around": 5.25, "median_bond_angstrom": 2.48}, "Si": {"anions_around": 3.972, "median_bond_angstrom": 1.627}}, "largest_force_left_ev_angstrom": 0.053, "structure_from_learned_potential": {"lattice_angstrom": [[12.013, 0.0, 0.0], [0.0, 12.013, 0.0], [0.0, 0.0, 12.013]], "sites_fractional": [["O", 0.5021, 0.4136, 0.3715], ["O", 0.7271, 0.3025, 0.8768], ["O", 0.8771, 0.2107, 0.4946], ["Si", 0.8967, 0.8416, 0.121], ["Si", 0.1812, 0.9892, 0.6663], ["O", 0.971, 0.2971, 0.8673], ["O", 0.8061, 0.5253, 0.2394], ["Si", 0.2485, 0.9436, 0.023], ["Si", 0.2917, 0.6932, 0.3643], ["O", 0.967, 0.6006, 0.3504], ["Si", 0.1773, 0.394, 0.5092], ["N", 0.344, 0.9426, 0.1314], ["O", 0.6568, 0.9563, 0.0689], ["Si", 0.4623, 0.5222, 0.2939], ["Si", 0.4021, 0.0101, 0.6042], ["Si", 0.5705, 0.3087, 0.3167], ["Si", 0.909, 0.6177, 0.7417], ["N", 0.2041, 0.851, 0.6586], ["Si", 0.3771, 0.6473, 0.765], ["O", 0.2839, 0.3581, 0.5839], ["O", 0.1079, 0.4454, 0.7691], ["O", 0.4255, 0.7174, 0.8726], ["Si", 0.6885, 0.4812, 0.1894], ["Si", 0.0637, 0.7877, 0.9641], ["O", 0.2793, 0.1545, 0.2478], ["O", 0.719, 0.8709, 0.8845], ["O", 0.4327, 0.5257, 0.7584], ["La", 0.6556, 0.4662, 0.875], ["O", 0.2524, 0.7287, 0.4885], ["Si", 0.5675, 0.2003, 0.5509], ["O", 0.1715, 0.2183, 0.8801], ["O", 0.9415, 0.3808, 0.3556], ["O", 0.4382, 0.9478, 0.7197], ["O", 0.0972, 0.6583, 0.9725], ["O", 0.2995, 0.9431, 0.897], ["Si", 0.483, 0.2474, 0.0867], ["Si", 0.7084, 0.1992, 0.959], ["N", 0.2336, 0.642, 0.7558], ["O", 0.0192, 0.1911, 0.0646], ["O", 0.17, 0.6823, 0.3015], ["O", 0.0572, 0.4456, 0.9847], ["O", 0.8064, 0.1581, 0.0435], ["O", 0.6783, 0.0872, 0.8881], ["Si", 0.0473, 0.6556, 0.256], ["O", 0.2075, 0.0686, 0.0564], ["O", 0.6769, 0.359, 0.2514], ["O", 0.0438, 0.1945, 0.3494], ["O", 0.3797, 0.9033, 0.5235], ["N", 0.0376, 0.6579, 0.7031], ["O", 0.4989, 0.2948, 0.6149], ["Si", 0.7661, 0.4731, 0.5885], ["Si", 0.3146, 0.083, 0.1442], ["O", 0.3469, 0.8009, 0.3027], ["O", 0.4973, 0.0853, 0.5508], ["Si", 0.8445, 0.8328, 0.8613], ["O", 0.7705, 0.8039, 0.1584], ["O", 0.4905, 0.2624, 0.2197], ["O", 0.9168, 0.9796, 0.1218], ["O", 0.984, 0.764, 0.1947], ["La", 0.1473, 0.2871, 0.2328], ["Si", 0.1375, 0.5541, 0.6923], ["O", 0.9084, 0.5117, 0.8321], ["La", 0.3081, 0.2539, 0.7495], ["O", 0.0623, 0.0329, 0.7013], ["O", 0.89, 0.9217, 0.7702], ["O", 0.4126, 0.1375, 0.0687], ["O", 0.2552, 0.5113, 0.0273], ["O", 0.8352, 0.7121, 0.8021], ["N", 0.2783, 0.0775, 0.6336], ["O", 0.0928, 0.8267, 0.8395], ["O", 0.5815, 0.5569, 0.234], ["O", 0.8144, 0.3547, 0.6388], ["Si", 0.3808, 0.475, 0.0604], ["Si", 0.9807, 0.2732, 0.4351], ["Si", 0.4148, 0.9979, 0.8432], ["Si", 0.8144, 0.2204, 0.6137], ["O", 0.3827, 0.4766, 0.1932], ["O", 0.5127, 0.9418, 0.9165], ["Si", 0.1252, 0.5467, 0.0398], ["Si", 0.4722, 0.6931, 0.9972], ["O", 0.0634, 0.3203, 0.5335], ["Si", 0.9443, 0.0451, 0.7708], ["O", 0.4179, 0.3505, 0.0216], ["Si", 0.6426, 0.8319, 0.1205], ["O", 0.1528, 0.5187, 0.5647], ["O", 0.6885, 0.1757, 0.6056], ["O", 0.8436, 0.5726, 0.6366], ["Si", 0.3176, 0.7988, 0.58], ["Si", 0.0089, 0.4241, 0.8606], ["O", 0.0751, 0.557, 0.1639], ["Si", 0.4077, 0.8326, 0.1896], ["O", 0.691, 0.4786, 0.0557], ["N", 0.3904, 0.5969, 0.3824], ["O", 0.3894, 0.734, 0.0946], ["O", 0.4042, 0.7184, 0.6497], ["O", 0.6422, 0.4902, 0.6343], ["O", 0.4731, 0.5558, 0.0008], ["O", 0.8758, 0.1403, 0.7048], ["Si", 0.1405, 0.7515, 0.7397], ["O", 0.6043, 0.2367, 0.0354], ["O", 0.1977, 0.395, 0.378], ["O", 0.5434, 0.8389, 0.2115], ["Si", 0.8751, 0.499, 0.3528], ["Si", 0.6411, 0.9679, 0.9355], ["La", 0.454, 0.4783, 0.5637], ["O", 0.7858, 0.4902, 0.4548], ["O", 0.5967, 0.7398, 0.027], ["O", 0.5942, 0.2274, 0.4187], ["Si", 0.9235, 0.0908, 0.0417], ["O", 0.4159, 0.1298, 0.8349], ["N", 0.9741, 0.0781, 0.9052], ["N", 0.9245, 0.8131, 0.9817], ["O", 0.148, 0.8564, 0.042], ["Si", 0.0499, 0.2004, 0.9259]]}, "structure_after_r2scan": {"lattice_angstrom": [[11.84, 0.168, -0.154], [0.168, 12.248, 0.513], [-0.154, 0.513, 12.138]], "sites_fractional": [["O", 0.4997, 0.4053, 0.3735], ["O", 0.6946, 0.3021, 0.8951], ["O", 0.869, 0.2258, 0.5047], ["Si", 0.904, 0.83, 0.1105], ["Si", 0.1816, 0.9867, 0.6604], ["O", 0.9613, 0.3075, 0.8796], ["O", 0.8058, 0.5219, 0.2395], ["Si", 0.2492, 0.9434, 0.0131], ["Si", 0.301, 0.6941, 0.3607], ["O", 0.978, 0.5902, 0.3427], ["Si", 0.1675, 0.4062, 0.5165], ["N", 0.3495, 0.9514, 0.1193], ["O", 0.668, 0.9442, 0.0614], ["Si", 0.4638, 0.5201, 0.2973], ["Si", 0.4046, 0.0091, 0.6018], ["Si", 0.5692, 0.304, 0.3228], ["Si", 0.9026, 0.6277, 0.738], ["N", 0.1996, 0.8514, 0.6443], ["Si", 0.382, 0.65, 0.7614], ["O", 0.2759, 0.3739, 0.5981], ["O", 0.1018, 0.4508, 0.7726], ["O", 0.4226, 0.7215, 0.8648], ["Si", 0.6868, 0.4798, 0.1927], ["Si", 0.0721, 0.784, 0.9566], ["O", 0.2477, 0.1322, 0.2401], ["O", 0.7197, 0.8762, 0.8745], ["O", 0.4512, 0.5349, 0.7651], ["La", 0.6326, 0.4699, 0.8877], ["O", 0.2628, 0.7378, 0.4773], ["Si", 0.5682, 0.1994, 0.5578], ["O", 0.1644, 0.2295, 0.8844], ["O", 0.9458, 0.3768, 0.3541], ["O", 0.439, 0.9424, 0.7204], ["O", 0.1073, 0.6559, 0.9734], ["O", 0.2959, 0.945, 0.8878], ["Si", 0.4798, 0.2438, 0.1003], ["Si", 0.6936, 0.1877, 0.9683], ["N", 0.236, 0.6384, 0.746], ["O", 0.0148, 0.1821, 0.0696], ["O", 0.1803, 0.6731, 0.2996], ["O", 0.0552, 0.4478, 0.9895], ["O", 0.8038, 0.144, 0.0431], ["O", 0.6706, 0.0894, 0.8878], ["Si", 0.0608, 0.6427, 0.2499], ["O", 0.1943, 0.0609, 0.0396], ["O", 0.6732, 0.3564, 0.255], ["O", 0.0516, 0.193, 0.3851], ["O", 0.3823, 0.9121, 0.52], ["N", 0.0332, 0.6628, 0.6968], ["O", 0.4879, 0.2892, 0.606], ["Si", 0.7696, 0.4812, 0.5868], ["Si", 0.2937, 0.0829, 0.1336], ["O", 0.3529, 0.7979, 0.2893], ["O", 0.5059, 0.083, 0.5597], ["Si", 0.8471, 0.8381, 0.8529], ["O", 0.7806, 0.7856, 0.1509], ["O", 0.4877, 0.2519, 0.2326], ["O", 0.9228, 0.9633, 0.1171], ["O", 0.9977, 0.7506, 0.1821], ["La", 0.14, 0.2845, 0.2546], ["Si", 0.1329, 0.5575, 0.6894], ["O", 0.9056, 0.5234, 0.8351], ["La", 0.2854, 0.2356, 0.7404], ["O", 0.0736, 0.0376, 0.7131], ["O", 0.8946, 0.9359, 0.7703], ["O", 0.3758, 0.1713, 0.0715], ["O", 0.2592, 0.4963, 0.024], ["O", 0.8377, 0.7281, 0.7891], ["N", 0.2775, 0.0741, 0.6238], ["O", 0.0987, 0.819, 0.8292], ["O", 0.5815, 0.5554, 0.2361], ["O", 0.8179, 0.3634, 0.6474], ["Si", 0.3888, 0.4782, 0.067], ["Si", 0.9808, 0.2767, 0.4513], ["Si", 0.4148, 0.9929, 0.837], ["Si", 0.8138, 0.234, 0.6246], ["O", 0.3817, 0.4817, 0.1976], ["O", 0.5128, 0.9364, 0.9184], ["Si", 0.1302, 0.5396, 0.0403], ["Si", 0.4713, 0.702, 0.9917], ["O", 0.0584, 0.3285, 0.5476], ["Si", 0.9533, 0.052, 0.7784], ["O", 0.4509, 0.3656, 0.0339], ["Si", 0.6501, 0.8198, 0.1136], ["O", 0.1368, 0.5274, 0.5625], ["O", 0.6887, 0.1869, 0.6247], ["O", 0.8296, 0.5828, 0.6405], ["Si", 0.3176, 0.8057, 0.57], ["Si", 0.0051, 0.4301, 0.8665], ["O", 0.0912, 0.5462, 0.1662], ["Si", 0.4135, 0.8352, 0.1776], ["O", 0.6872, 0.4801, 0.0614], ["N", 0.3982, 0.5934, 0.3845], ["O", 0.389, 0.7489, 0.0814], ["O", 0.4065, 0.7252, 0.6463], ["O", 0.6381, 0.491, 0.6073], ["O", 0.4707, 0.5677, 0.0074], ["O", 0.8882, 0.1549, 0.713], ["Si", 0.1389, 0.7491, 0.73], ["O", 0.5944, 0.1949, 0.0571], ["O", 0.191, 0.3991, 0.3886], ["O", 0.5509, 0.8283, 0.2021], ["Si", 0.8825, 0.497, 0.3507], ["Si", 0.6431, 0.966, 0.9303], ["La", 0.4519, 0.4754, 0.565], ["O", 0.8052, 0.4956, 0.458], ["O", 0.5998, 0.7379, 0.0222], ["O", 0.6025, 0.2222, 0.4276], ["Si", 0.9256, 0.0817, 0.0426], ["O", 0.4155, 0.1226, 0.8257], ["N", 0.9784, 0.0816, 0.91], ["N", 0.9305, 0.8111, 0.973], ["O", 0.1562, 0.85, 0.0311], ["Si", 0.0448, 0.204, 0.9332]]}, "run_times": ["r²SCAN and HSE06 on the channel's crystal in our DFT code (4 atoms): 11 s on 16 vCPUs (Intel Xeon).", "melt, quench and vibrations of the glass with PET-MAD, 6 runs (114 atoms): 1,972 to 2,677 s each on 4 vCPUs (AMD EPYC).", "r²SCAN relaxation of the glass in our DFT code, 6 runs (114 atoms): 191 to 504 s each on 16 vCPUs (Intel Xeon).", "levels of the glass in our DFT code, once with HSE06 and twice with dielectric-dependent PBE0, 6 runs (114 atoms): 348 to 663 s each on 16 vCPUs (Intel Xeon).", "melt and quench of the insulator on the channel with PET-MAD, 10 runs (297 atoms): 982 to 4,004 s each on 16 vCPUs (AMD EPYC).", "r²SCAN relaxation of the stack in our DFT code, 10 runs (387 atoms): 355 to 2,331 s each on 16 vCPUs (Intel Xeon)."]}